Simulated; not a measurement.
{"formula": "Nb4In2CN", "space_group": "P-3m1", "property": "orbital make-up of the electronic states", "method": {"name": "r²SCAN, with Löwdin's projections of the states", "program": "our DFT code", "known_error": "In our tests on 61 crystals, our DFT code and VASP agreed within 0.05 eV on a centre and 1 point on a share nine times in ten, but another choice of orbitals often changes a share by 10 to 60% of itself, and typically moves a centre by 0.1 eV, or by 0.3 for an early metal's d and 0.7 for a metal's p."}, "notes": ["Our DFT code projects the states on free atoms' orbitals, made orthogonal by Löwdin's method, and our own script averages over energy, so counts and shares are approximate.", "A shell's centre is the mean energy of the middle 80% of its filled states, over all its element's atoms, and its marks are the means around their 10% and 90% points. Its count includes its share of the bonds, so a formally empty shell has one too.", "What a shell has below the lowest energy that is counted, as in the 2s bands of N, O and F, is left out, so its count can be short.", "Energies are from the Fermi level, and states are counted down to −12 eV, or −17 for In 5s. A shell may have gaps between its marks, so its centre is a mean and needn't be a level. Weight in a distant band can pull a mark far out, and the centre too.", "Densities of states are of both spins, and are converged to about 5%, except beside narrow peaks and in dips. Those at the Fermi level are averaged over about 0.1 eV, so beside a steep edge they take in its tail.", "The rest of the states lies in shells that aren't named, such as most elements' outer s, or in no orbital, as between the atoms. Most metals' empty p shells aren't projected on, so their neighbours' counts and shares take in part of that weight.", "These states are calculated without spin–orbit coupling, which would split In 5p."], "structure": {"cell": {"a": 3.182, "c": 14.323}, "sites": [["Nb", "2d", "1/3", "2/3", 0.0832], ["Nb", "2d", "1/3", "2/3", 0.4197], ["In", "2d", "1/3", "2/3", 0.7484], ["C", "1a", 0, 0, 0], ["N", "1b", 0, 0, 0.5]], "relaxed_in": "r²SCAN", "starting_structure": "a calculated one from the Open Quantum Materials Database"}, "values": {"filled_shells": {"Nb 4d": {"electrons_per_atom": 4.0, "centre_eV": -3.08, "lower_mark_eV": -6.9, "upper_mark_eV": -0.5}, "In 5s": {"electrons_per_atom": 1.1, "centre_eV": -6.09, "lower_mark_eV": -8.9, "upper_mark_eV": -2.9}, "In 5p": {"electrons_per_atom": 2.1, "centre_eV": -3.33, "lower_mark_eV": -7.3, "upper_mark_eV": -1.3}, "C 2p": {"electrons_per_atom": 3.1, "centre_eV": -4.72, "lower_mark_eV": -5.9, "upper_mark_eV": -3.4}, "N 2p": {"electrons_per_atom": 3.9, "centre_eV": -6.69, "lower_mark_eV": -7.6, "upper_mark_eV": -5.1}}, "states_at_the_fermi_level_per_eV_per_atom": 0.51, "mean_states_per_eV_per_atom_in_ranges_from_the_fermi_level": {"−1.5 to 0 eV": 0.4, "−0.3 to 0 eV": 0.53, "0 to 0.3 eV": 0.46, "0 to 1.5 eV": 0.64}, "shares_at_the_fermi_level_percent": {"Nb 4d": 81, "In 5p": 8, "N 2p": 4, "In 5s": 2, "C 2p": 2, "the rest": 3}, "states_at_the_fermi_level_per_eV_per_atom_of_its_element": {"Nb 4d": 0.83, "In 5s": 0.045, "In 5p": 0.17, "C 2p": 0.081, "N 2p": 0.15}}, "ground_state": {"method": "r²SCAN", "program": "our DFT code", "energy_above_hull_meV_per_atom": 61, "magnetic_order": "none"}, "notes_on_the_results": {"notes": ["Within 1.5 eV of the Fermi level the density of states, per eV and atom and averaged over about 0.1 eV, is highest (0.83) at +1.45 eV. Within 1.5 eV of the Fermi level it is lowest (0.30) at −1.40 eV."]}, "run_times": {"this_property": ["Our DFT code, r²SCAN single point with density of states (8 atoms, 507 k-points, 2,880-point k-mesh for the density of states): 12 s on 16 vCPUs (AMD EPYC)."]}}